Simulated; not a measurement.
{"title": "Selective deposition: binding and first reactions of HexSH [hexanethiol] on methylated amorphous SiO₂ (a model of SiOCH), with 2.8 Si–CH₃ and 1.4 OH per nm²", "notation": "A star marks what is bound to the surface.", "series": [{"series": "Selective deposition: HexSH [hexanethiol] on each surface", "what_changes": "the surface"}, {"series": "Selective deposition: each inhibitor on methylated amorphous SiO₂ (a model of SiOCH), with 2.8 Si–CH₃ and 1.4 OH per nm²", "what_changes": "the inhibitor"}], "method": {"slab": "The slab was cut from a glass that the learned potential PET-MAD-S 1.6 quenched from the melt, and that r²SCAN+rVV10 relaxed to zero stress. Its lower part is held, and the cut bonds there are capped with H or OH. That potential chose which silanols to condense, and CH₃ then took the place of four of the six OH that were left. One OH lies in the open, and the other is sheltered, on a Si that also bears a CH₃. r²SCAN+rVV10 relaxed that, and found none of a learned potential's annealed forms lower. For this record DFT relaxed all but the 34 held atoms of the slab's 109 (Si₂₉C₄H₂₀O₅₆), in a periodic cell of 12.05 by 12.04 Å at 91° (1.45 nm²) that is 32.5 Å high.", "dft": "Plane-wave PAW DFT, with a cutoff of 540 eV (around which the plane waves fade out), the Γ point alone, Gaussian smearing of 0.01 eV and a dipole correction. Each gas is one molecule in a box, at the same cutoff. Structures were converged on r²SCAN+rVV10's own forces, to 0.03 eV/Å unless a doubt says otherwise, by our optimiser, in which a learned potential only chooses the next point. Each energy is then a single point with a search for lower electronic states, magnetic ones included. The values in HSE06-D3(BJ), optB88-vdW, rev-vdW-DF2 and ωB97M-V are such single points on r²SCAN+rVV10's structures, and not those methods' own minima or saddles.", "search_for_poses": "Poses of the whole molecule were proposed by the learned potential PET-MAD-S 1.6.0 and another learned potential, from 240 starts and by brief heating. DFT relaxed 7 of the lowest. The bound state is the lowest that stayed whole, of those and of the reactions' own starts, and a lower one may exist.", "search_for_reactions": "The sorts of reaction were chosen by rule, from the molecule's groups and the face's sites. Each was searched with the potential PET-MAD (PET-MAD-S 1.6, learned from r²SCAN without spin), with D3(BJ) added, from many docked starts at a few sites of each kind and from the lowest poses, by climbing from half-made bonds and by driving them. A second search with a learned potential proposed further paths. DFT followed the likeliest paths of the likeliest sorts, going by their tops and by how firmly their products are held. A product is its own path's, and a lower one may lie at another site. A saddle has a negative curvature in DFT, and was followed down on both sides. No barrier was searched for between the gas, the bound state and a path's own start. A lower path, or another reaction altogether, may exist.", "warnings": "The optimiser's points go through the program's interface for dynamics, which can warn of a trajectory's energy whenever the search jumps to an unrelated structure. A real change of electronic state at a given structure shows against its single point, and is then listed as a doubt.", "states": "All of these are r²SCAN+rVV10's, unless a key names another method. An atom's number is its place in the cell, and a bonded neighbour is any atom within about 1.3 times the sum of the covalent radii, which at a saddle can be a mere contact. Energies count from the surface before the step, with any arriving gas far away. An imaginary wavenumber is from DFT's curvature along a direction that the optimiser's model gave, so its size is a lower limit. A slab's gap and edges are those of the whole thin slab at its k-points, surface states and underside included, so they aren't the material's own. Where a molecule has no bound empty level, its LUMO is a state of its box. The dipole is the whole cell's, and is positive where its positive end is on top. Lists of vibrations hold the other atoms still, and so can give a smaller imaginary one. Positions are those of the molecule and the atoms that hold it, with the vacuum along +z."}, "known_errors": ["This method's transition states missed our check against measurements: r²SCAN+rVV10 put 18 of 19, mostly of small molecules on silicon and metals, lower against the gas than experiments do, and was off by 0.38 eV on average (76% of their mean size, or 3.7 decades in a rate at 250 °C), and rev-vdW-DF2 by 0.30 eV (59%). A second check judged r²SCAN+rVV10's mean errors by pass marks that we fixed beforehand. Its measurements are mostly of small molecules, and its desorptions mostly of weakly bound ones, near 200 K. The 55 free-energy barriers to desorption from metals were 22% off, mostly too high, which passes, but is no better than guessing one value for all (rev-vdW-DF2 was 30% off, mostly too low, and misses). Without Au and Ag r²SCAN+rVV10's error is 32%, which would miss. The 31 on bare oxides and graphite were 18% off, which passes (rev-vdW-DF2 was 29% off, and misses). The 20 prefactors of desorption were 1.5 decades off, mostly too high, which only just passes, but is no better than guessing one value for all. The 16 free-energy barriers to a first reaction on metals were 26% off, mostly too low, which misses (rev-vdW-DF2 was 26% off, mostly too low, and misses). The 14 free-energy barriers to a layer's decomposition on metals were 51% off, mostly too high, which misses, and is no better than guessing one value for all (rev-vdW-DF2 was 50% off, and misses). The worst was four times too high, in a perfect layer that left its fragments no free site, and 3 more layers gave no value. The 10 chances that a precursor reacts at a collision were 4.2 decades off, too high in 8, which misses, and is no better than guessing one value for all (rev-vdW-DF2 was 4.0 decades off, too high in 8, and misses). About half of those references are our estimates from the dose that saturates a face, whereas the calculation is for its best site. The 12 chances that H₂ or CH₄ reacts at a collision with a metal were 1.6 decades off, too high in 12, which passes (rev-vdW-DF2 was 1.0 decades off, too high in 10, and passes). The 43 full layers' densities were 27% off, which misses. On metals the outcome was right for 42 of 43 molecules that react on heating, and 18 of 27 that leave whole, which misses. Another 5 of its slowest cases hadn't ended. No rate was checked for a precursor of Mo, Ru or Hf, on a native oxide, or for any precursor on a layer.", "In r²SCAN+rVV10, 39 bound states moved by 0.02 eV on average (1% of the binding), and by 0.2 eV at most. The tops of 34 fastest reactions moved by 0.11 eV (11% of the barrier): four were lower by 0.1 to 0.5 eV, and three were higher, the worst by 0.8 and 1.2 eV. Once a slower reaction's top fell by 0.5 eV, which made it the fastest. Both searches share their potentials and their rules for sites, so they can miss the same path.", "Outside the rates, energies are electronic ones, extrapolated to no smearing, with no zero-point, thermal or entropy terms and no spin–orbit coupling. They hold for this slab and coverage, and the slab's size wasn't varied for this case.", "The face is one ideal slab, without steps, defects or impurities other than any that its description names, and it carries one such molecule in each cell.", "These are calculated steps on ideal slabs, and no forecast of whether or where a film grows, even where the methods agree. A rule that we built on such steps called 22 of 50 published cases of selective deposition rightly (44%), where always saying “no selectivity” gets 25.", "The SiOCH slab may not be in its lowest form. "], "doubts": ["This is one patch of 1.5 nm² of one glass, whose sites differ from each other and from other patches'. It has strained small rings, and hollows about 5 Å deep. Its methyls are all on top, where a real low-k film also has them inside, and often pores."], "binding": {"value": {"quantity": "adsorption energy, which is negative where it binds. With its sign turned it's the barrier to desorption, if none lies in the way of adsorption", "eV": {"r²SCAN+rVV10": -0.87, "HSE06-D3(BJ)": -0.99, "optB88-vdW": -1.12, "rev-vdW-DF2": -0.82, "ωB97M-V": -0.92}, "agreement": "The slab's 5 methods with dispersion agree on the sign, and span 0.30 eV, or 34% of r²SCAN+rVV10's value."}, "relaxed_poses_above_the_lowest_in_r²SCAN+rVV10_eV": "0.00, 0.00, 0.05, 0.08, 0.10, 0.12, 0.24. These are the relaxations' own energies, before any search for a lower magnetic state.", "held_by": "1 hydrogen bond between its S and the face's H", "shortest_distances_Å": {"its S to the face's H": 2.24}, "states": {"the surface alone": {"bonded_neighbours_Å": {"Si67": "O76 1.60, O59 1.62, O73 1.63, O61 1.63", "H107": "O106 0.96"}, "bader_charges_e": {"Si67": 3.36, "H107": 0.61}, "gap_eV": {"r²SCAN+rVV10": 6.29, "HSE06-D3(BJ)": 7.33}, "band_edges_from_the_vacuum_eV": {"r²SCAN+rVV10": {"highest_filled": -7.73, "lowest_empty": -1.43}, "HSE06-D3(BJ)": {"highest_filled": -8.57, "lowest_empty": -1.24}}, "dipole_e_Å": -0.13}, "the free molecule": {"bonded_neighbours_Å": {"S116": "H130 1.34, C115 1.82", "H130": "S116 1.34"}, "bader_charges_e": {"S116": 0.0, "H130": -0.06}, "homo_lumo_gap_eV": {"r²SCAN+rVV10": 5.42, "HSE06-D3(BJ)": 5.8}}, "the bound molecule": {"bonded_neighbours_Å": {"Si67": "O76 1.60, O59 1.62, O73 1.63, O61 1.63", "H107": "O106 0.98", "S116": "H130 1.34, C115 1.83", "H130": "S116 1.34"}, "bader_charges_e": {"Si67": 3.36, "H107": 0.62, "S116": -0.03, "H130": -0.01, "sum over the atoms from the gas": 0.05}, "gap_eV": {"r²SCAN+rVV10": 4.74, "HSE06-D3(BJ)": 5.55}, "dipole_e_Å": -0.25}}, "vibrations": {"method": "r²SCAN+rVV10, harmonic, with imaginary wavenumbers written as negative", "moving_atoms": "C6H14S", "zero_point_energy_less_the_reactants_eV": 0.03, "wavenumbers_per_cm": [3094, 3088, 3082, 3056, 3050, 3042, 3029, 3014, 3013, 3011, 3002, 2999, 2982, 2690, 1500, 1494, 1489, 1478, 1473, 1470, 1462, 1399, 1383, 1366, 1361, 1329, 1322, 1310, 1282, 1267, 1235, 1196, 1139, 1116, 1080, 1064, 1045, 999, 965, 904, 901, 853, 781, 741, 730, 703, 468, 403, 301, 296, 260, 248, 192, 179, 142, 110, 97, 84, 79, 63, 49, 41, 36]}, "positions_Å": "O59 16.21 -2.79 12.86; O61 14.97 -0.42 13.26; Si67 15.59 -1.77 13.95; O73 14.50 -2.54 14.88; O76 16.75 -1.31 14.95; O106 11.07 0.89 15.92; H107 11.97 0.55 16.09; C110 16.09 7.46 17.70; C111 15.68 6.58 16.53; C112 15.81 5.09 16.82; C113 15.68 4.22 15.57; C114 15.58 2.72 15.86; C115 14.17 2.32 16.27; S116 14.07 0.60 16.88; H117 15.96 8.52 17.46; H118 17.14 7.30 17.96; H119 15.49 7.25 18.58; H120 16.28 6.84 15.64; H121 14.65 6.80 16.25; H122 16.78 4.89 17.29; H123 15.06 4.80 17.56; H124 16.54 4.40 14.91; H125 14.81 4.53 14.99; H126 16.28 2.44 16.65; H127 15.86 2.14 14.98; H128 13.80 2.92 17.11; H129 13.48 2.45 15.44; H130 14.89 0.07 15.96"}, "reactions": [{"sort": "condensation of its S–H with the face's O–H group", "equation": "OH* + HexSH → C₆H₁₃S* + H₂O", "reacting_bonds": {"where_the_path's_search_began": "in place of an OH bonded to one Si, with the molecule's hydrogen going straight to the OH", "bonds_to_form": ["H130–O106", "Si71–S116"], "bonds_to_break": ["S116–H130", "Si71–O106"]}, "outcome": "One saddle was found on the path. The product has a lower form, which DFT relaxed from another start, and the way to it wasn't calculated.", "clusters": "A value “on a cluster” is the slab's in ωB97M-V, plus the named method's less ωB97M-V's on C6H18O4SSi, which is cut from each structure around the reacting atoms, with H on its 3 cut bonds. A gas is its own cluster. Those runs are the DFT code's, all-electron and scalar-relativistic, with the functionals in x2c-TZVPPall with added diffuse functions, and with no counterpoise correction. CCSD(T) is on restricted Hartree–Fock orbitals, with a frozen core and frozen natural orbitals, in x2c-TZVPPall, and MP2 adds the step to x2c-QZVPPall with diffuse functions, without extrapolating. Whatever the cluster leaves out, such as most of a molecule's binding by dispersion, stays the hybrid's. As a test of the cut, the change from r²SCAN+rVV10 to ωB97M-V in the barrier differs by 0.01 eV between cluster and slab, or 1% of that value.", "values": [{"quantity": "barrier, from the bound molecule to the highest saddle", "eV": {"r²SCAN+rVV10": 1.69, "HSE06-D3(BJ)": 1.75, "optB88-vdW": 1.79, "rev-vdW-DF2": 1.63, "ωB97M-V": 1.86}, "agreement": "The slab's 5 methods with dispersion span 0.23 eV, or 14% of r²SCAN+rVV10's value."}, {"quantity": "energy of the highest saddle, from the reactants apart", "eV": {"r²SCAN+rVV10": 0.83, "CCSD(T) on a cluster": 1.06, "HSE06-D3(BJ)": 0.76, "optB88-vdW": 0.67, "rev-vdW-DF2": 0.82, "ωB97M-V": 0.94}, "agreement": "The slab's 5 methods with dispersion agree on the sign, and span 0.27 eV, or 33% of r²SCAN+rVV10's value."}, {"quantity": "reaction energy with all the products on the surface, from the reactants apart", "eV": {"r²SCAN+rVV10": -0.07, "CCSD(T) on a cluster": -0.06, "HSE06-D3(BJ)": -0.23, "optB88-vdW": -0.28, "rev-vdW-DF2": -0.08, "ωB97M-V": -0.09}, "agreement": "The slab's 5 methods with dispersion agree on the sign, and span 0.21 eV, about a value near zero."}, {"quantity": "reaction energy with the by-product in the gas, from the reactants apart", "eV": {"r²SCAN+rVV10": 0.29, "CCSD(T) on a cluster": 0.27, "HSE06-D3(BJ)": 0.11, "optB88-vdW": 0.12, "rev-vdW-DF2": 0.25, "ωB97M-V": 0.24}, "agreement": "The slab's 5 methods with dispersion agree on the sign, and span 0.18 eV, or 62% of r²SCAN+rVV10's value."}, {"quantity": "the same, with the product in its settled form", "eV": {"r²SCAN+rVV10": 0.06, "HSE06-D3(BJ)": -0.15, "optB88-vdW": -0.19, "rev-vdW-DF2": 0.02, "ωB97M-V": -0.03}, "agreement": "The slab's 5 methods with dispersion disagree on the sign, and span 0.25 eV, about a value near zero."}, {"quantity": "desorption energy of the by-product, which includes the surface's relaxation afterwards, with no barrier searched for", "eV": {"r²SCAN+rVV10": 0.37, "CCSD(T) on a cluster": 0.33, "HSE06-D3(BJ)": 0.35, "optB88-vdW": 0.4, "rev-vdW-DF2": 0.33, "ωB97M-V": 0.34}, "agreement": "The slab's 5 methods with dispersion agree on the sign, and span 0.07 eV, or 19% of r²SCAN+rVV10's value."}], "states": [{"state": "the path's start", "is": "a minimum", "energy_eV": -0.55, "lengths_Å": {"H130–O106": 2.49, "Si71–S116": 4.23, "S116–H130": 1.34, "Si71–O106": 1.62}, "bonded_neighbours_Å": {"Si71": "O78 1.61, O65 1.62, O106 1.62, O66 1.64", "O106": "H107 0.96, Si71 1.62", "S116": "H130 1.34, C115 1.83", "H130": "S116 1.34"}, "bader_charges_e": {"Si71": 3.36, "O106": -1.43, "S116": -0.03, "H130": -0.04, "sum over the atoms from the gas": 0.01}, "gap_eV": {"r²SCAN+rVV10": 4.05, "HSE06-D3(BJ)": 4.84}, "dipole_e_Å": -0.32}, {"state": "the saddle", "is": "a saddle", "energy_eV": 0.83, "lengths_Å": {"H130–O106": 1.11, "Si71–S116": 2.39, "S116–H130": 1.77, "Si71–O106": 1.81}, "angles_deg": {"S116–H130–O106": 128, "Si71–O106–H130": 94, "H130–S116–Si71": 61, "O106–Si71–S116": 75}, "imaginary_wavenumber_per_cm": 557, "bonded_neighbours_Å": {"Si71": "O78 1.63, O66 1.66, O65 1.67, O106 1.81, S116 2.39", "O106": "H107 0.97, H130 1.11, Si71 1.81", "S116": "C115 1.83, Si71 2.39", "H130": "O106 1.11"}, "bader_charges_e": {"Si71": 3.27, "O106": -1.33, "S116": -0.62, "H130": 0.54}, "gap_eV": {"r²SCAN+rVV10": 4.65, "HSE06-D3(BJ)": 5.38}, "dipole_e_Å": -0.01}, {"state": "the path's end", "is": "a minimum", "energy_eV": -0.07, "lengths_Å": {"H130–O106": 0.97, "Si71–S116": 2.11, "S116–H130": 2.49, "Si71–O106": 4.45}, "bonded_neighbours_Å": {"Si71": "O78 1.61, O65 1.62, O66 1.64, S116 2.11", "O106": "H107 0.96, H130 0.97", "S116": "C115 1.85, Si71 2.11", "H130": "O106 0.97"}, "bader_charges_e": {"Si71": 3.23, "O106": -1.17, "S116": -0.82, "H130": 0.57}, "gap_eV": {"r²SCAN+rVV10": 4.86, "HSE06-D3(BJ)": 5.66}, "dipole_e_Å": -0.25}, {"state": "the surface after the step", "is": "a minimum", "lengths_Å": {"Si71–S116": 2.11}, "bonded_neighbours_Å": {"Si71": "O78 1.62, O65 1.62, O66 1.65, S116 2.11", "S116": "C115 1.85, Si71 2.11"}, "bader_charges_e": {"Si71": 3.23, "S116": -0.82}, "gap_eV": {"r²SCAN+rVV10": 4.71, "HSE06-D3(BJ)": 5.48}, "band_edges_from_the_vacuum_eV": {"r²SCAN+rVV10": {"highest_filled": -6.02, "lowest_empty": -1.31}, "HSE06-D3(BJ)": {"highest_filled": -6.58, "lowest_empty": -1.1}}, "dipole_e_Å": -0.06}, {"state": "the leaving gas", "is": "a molecule of H₂O", "lengths_Å": {"H130–O106": 0.96}, "bonded_neighbours_Å": {"O106": "H130 0.96, H107 0.96", "H130": "O106 0.96"}, "bader_charges_e": {"O106": -1.14, "H130": 0.57}, "homo_lumo_gap_eV": {"r²SCAN+rVV10": 7.22, "HSE06-D3(BJ)": 7.97}}, {"state": "the settled product", "bonded_neighbours_Å": {"Si71": "O78 1.61, O65 1.63, O66 1.65, S116 2.10", "S116": "C115 1.84, Si71 2.10"}, "bader_charges_e": {"Si71": 3.24, "S116": -0.81}, "gap_eV": {"r²SCAN+rVV10": 4.75, "HSE06-D3(BJ)": 5.54}, "dipole_e_Å": -0.15}], "vibrations_at_its_top": {"method": "r²SCAN+rVV10, harmonic, with imaginary wavenumbers written as negative", "moving_atoms": "C6H15OSSi", "zero_point_energy_less_the_reactants_eV": -0.01, "wavenumbers_per_cm": [3691, 3107, 3099, 3083, 3057, 3053, 3041, 3030, 3016, 3012, 3006, 2998, 2995, 2982, 1930, 1501, 1489, 1487, 1476, 1473, 1468, 1462, 1399, 1389, 1369, 1367, 1334, 1323, 1310, 1280, 1269, 1222, 1191, 1146, 1118, 1098, 1081, 1069, 1036, 965, 949, 897, 886, 852, 818, 797, 757, 728, 676, 667, 541, 520, 489, 409, 400, 373, 340, 295, 256, 239, 204, 165, 160, 143, 126, 99, 77, 52, 45, 36, -19, -544]}, "positions_Å": {"the saddle": "O65 10.73 1.71 13.43; O66 10.63 -0.80 13.94; Si71 10.29 0.66 14.65; O78 8.79 1.26 14.86; O106 11.67 1.34 15.60; H107 11.95 2.26 15.44; C110 15.82 1.18 17.35; C111 14.67 0.77 18.27; C112 13.92 -0.45 17.76; C113 12.76 -0.84 18.67; C114 11.90 -1.99 18.15; C115 11.23 -1.72 16.81; S116 10.08 -0.30 16.84; H117 16.32 2.07 17.73; H118 15.47 1.39 16.34; H119 16.56 0.38 17.27; H120 13.96 1.61 18.37; H121 15.05 0.57 19.27; H122 13.55 -0.24 16.75; H123 14.61 -1.29 17.65; H124 12.12 0.03 18.85; H125 13.16 -1.12 19.65; H126 11.13 -2.23 18.89; H127 12.51 -2.89 18.03; H128 11.99 -1.53 16.04; H129 10.66 -2.59 16.48; H130 11.30 0.96 16.57", "the surface after the step": "O65 10.76 1.82 13.42; O66 10.57 -0.82 13.85; Si71 10.32 0.68 14.49; O78 8.77 1.00 14.79; C110 17.07 -0.01 18.20; C111 15.70 0.16 18.85; C112 14.58 -0.49 18.04; C113 13.22 -0.31 18.70; C114 12.10 -1.13 18.08; C115 11.88 -0.91 16.59; S116 11.48 0.87 16.24; H117 17.85 0.44 18.82; H118 17.10 0.47 17.22; H119 17.31 -1.06 18.06; H120 15.48 1.22 18.97; H121 15.71 -0.27 19.86; H122 14.57 -0.07 17.03; H123 14.79 -1.56 17.93; H124 12.94 0.76 18.68; H125 13.29 -0.58 19.76; H126 11.16 -0.95 18.61; H127 12.32 -2.20 18.20; H128 12.78 -1.16 16.03; H129 11.06 -1.53 16.23"}}, {"sort": "scission of its S–H bond", "equation": "HexSH → C₆H₁₃S* + H*, by S–H scission, opening one of the face's Si–O bonds", "reacting_bonds": {"where_the_path's_search_began": "with the molecule's H brought to an O atom bonded to two Si, and its S to a Si atom bonded to four O, across the bond between those", "bonds_to_form": ["H130–O80", "S116–Si75"], "bonds_to_break": ["S116–H130", "O80–Si75"]}, "outcome": "Two saddles were found on the path.", "values": [{"quantity": "barrier, from the bound molecule to the highest saddle", "eV": {"r²SCAN+rVV10": 1.84, "HSE06-D3(BJ)": 1.88, "optB88-vdW": 1.87, "rev-vdW-DF2": 1.75, "ωB97M-V": 2.03}, "agreement": "The slab's 5 methods with dispersion span 0.28 eV, or 15% of r²SCAN+rVV10's value."}, {"quantity": "energy of the highest saddle, from the reactants apart", "eV": {"r²SCAN+rVV10": 0.97, "HSE06-D3(BJ)": 0.9, "optB88-vdW": 0.74, "rev-vdW-DF2": 0.94, "ωB97M-V": 1.11}, "agreement": "The slab's 5 methods with dispersion agree on the sign, and span 0.37 eV, or 38% of r²SCAN+rVV10's value."}, {"quantity": "reaction energy with all the products on the surface, from the reactants apart", "eV": {"r²SCAN+rVV10": 0.94, "HSE06-D3(BJ)": 0.77, "optB88-vdW": 0.66, "rev-vdW-DF2": 0.89, "ωB97M-V": 0.92}, "agreement": "The slab's 5 methods with dispersion agree on the sign, and span 0.28 eV, or 30% of r²SCAN+rVV10's value."}], "notes": ["Where two minima follow each other on the path, the saddle between them wasn't located. They can differ in conformation or in bonding."], "states": [{"state": "saddle 2", "is": "a saddle", "energy_eV": 0.97, "lengths_Å": {"H130–O80": 0.96, "S116–Si75": 2.18, "S116–H130": 2.21, "O80–Si75": 2.82}, "angles_deg": {"S116–H130–O80": 122, "Si75–O80–H130": 84, "H130–S116–Si75": 83, "O80–Si75–S116": 68}, "imaginary_wavenumber_per_cm": 81, "bonded_neighbours_Å": {"Si75": "O73 1.60, O64 1.63, O89 1.66, S116 2.18", "O80": "H130 0.96, Si79 1.62", "S116": "C115 1.84, Si75 2.18", "H130": "O80 0.96"}, "bader_charges_e": {"Si75": 3.2, "O80": -1.47, "S116": -0.78, "H130": 0.62, "sum over the atoms from the gas": -0.03}, "gap_eV": {"r²SCAN+rVV10": 4.75, "HSE06-D3(BJ)": 5.56}, "dipole_e_Å": -0.06}, {"state": "the path's end", "is": "a minimum", "energy_eV": 0.94, "lengths_Å": {"H130–O80": 0.97, "S116–Si75": 2.16, "S116–H130": 2.06, "O80–Si75": 3.17}, "bonded_neighbours_Å": {"Si75": "O73 1.59, O64 1.62, O89 1.65, S116 2.16", "O80": "H130 0.97, Si79 1.62", "S116": "C115 1.85, Si75 2.16", "H130": "O80 0.97"}, "bader_charges_e": {"Si75": 3.22, "O80": -1.48, "S116": -0.78, "H130": 0.6, "sum over the atoms from the gas": -0.03}, "gap_eV": {"r²SCAN+rVV10": 5.01, "HSE06-D3(BJ)": 5.83}, "dipole_e_Å": -0.11}]}], "rates": {"about": "Rates are by transition-state theory, from each named method's energies on r²SCAN+rVV10's structures, with a value for each temperature. The spread is the range of the methods' logarithms. rev-vdW-DF2 and optB88-vdW are close kin, so their agreement shows little. Gases are ideal, with their translation, rigid rotation, symmetry number and spin. Calculated vibrations are r²SCAN+rVV10's harmonic ones, of the whole molecule and of the surface's light atoms that it engages. A small imaginary one counts as real, and any under 50 cm⁻¹ is raised to that. Estimated vibrations come from a rule of ours, which turns a gas's rigid motions into soft vibrations and is fitted to calculated ones, so their prefactors are only typical ones. On 919 calculated states, most of them outside that fit, it misses the free energy's thermal part by 12% on average (about 13-fold in a rate at 280 °C), and by far more with bulky ligands, so it's shifted to match a like calculated state where there is one. Every site is taken to cover 0.2 nm², to match the calculated one, to ignore its neighbours and to trap each molecule that strikes it while it's empty. Desorption follows from that by detailed balance. “At once” marks a constant over kT/h, about 10¹³ s⁻¹, where this theory fails and no spread is given. A reaction's rate is how fast an unreacted site is converted for good, if that were its only reaction. A product can fall back until its by-product leaves, or until a further step uses it up, which is assumed to take a second. Only the time that a site spends unreacted is counted, so a rate can exceed that step's. The rate includes the wait for a molecule, so it can't exceed the collisions, and methods that all reach that limit may still differ on the barrier. Tunnelling, other conformers and a weakly bound molecule's free gliding are left out, so the spread isn't the whole error. These are single steps on an ideal face, and not rates of growth.", "celsius": [150, 250, 350, 450], "gas_pressure_Pa": 10, "log10_collisions_with_a_site_per_second": [4.4, 4.3, 4.3, 4.3], "the_whole_molecule": {"vibrations": "calculated", "entropy_of_adsorption_J_per_mol_K_at_250_C_and_1_bar": -184, "desorption": {"log10_prefactor_per_second_at_250_C": 17.7, "arrhenius_activation_energy_eV_at_250_C": {"r²SCAN+rVV10": 0.75, "rev-vdW-DF2": 0.7, "optB88-vdW": 1.01, "HSE06-D3(BJ)": 0.87, "ωB97M-V": 0.81}, "log10_rate_constant_per_second": {"r²SCAN+rVV10": [8.7, 10.4, 11.6, 12.4], "rev-vdW-DF2": [9.3, 11.0, 12.0, 12.8], "optB88-vdW": [5.7, 8.0, 9.5, 10.6], "HSE06-D3(BJ)": [7.3, 9.3, 10.6, 11.6], "ωB97M-V": [8.1, 9.9, 11.2, 12.0], "spread": [3.6, 3.0, 2.5, 2.2]}}, "log10_share_of_sites_taken_if_it_did_not_react": {"r²SCAN+rVV10": [-4.3, -6.1, -7.3, -8.1], "rev-vdW-DF2": [-5.0, -6.6, -7.7, -8.5], "optB88-vdW": [-1.3, -3.7, -5.2, -6.4], "HSE06-D3(BJ)": [-2.9, -5.0, -6.3, -7.3], "ωB97M-V": [-3.7, -5.6, -6.9, -7.8], "spread": [3.7, 2.9, 2.5, 2.1]}}, "reactions": [{"equation": "OH* + HexSH → C₆H₁₃S* + H₂O", "vibrations": "calculated", "over_its_transition_state_from_the_bound_molecule": {"log10_prefactor_per_second_at_250_C": 11.9, "arrhenius_activation_energy_eV_at_250_C": {"r²SCAN+rVV10": 1.65, "rev-vdW-DF2": 1.58, "optB88-vdW": 1.74, "HSE06-D3(BJ)": 1.7, "ωB97M-V": 1.81}, "log10_rate_constant_per_second": {"r²SCAN+rVV10": [-7.7, -4.0, -1.4, 0.4], "rev-vdW-DF2": [-7.0, -3.4, -0.9, 0.8], "optB88-vdW": [-8.9, -4.9, -2.2, -0.3], "HSE06-D3(BJ)": [-8.4, -4.5, -1.9, 0.0], "ωB97M-V": [-9.7, -5.6, -2.8, -0.8], "spread": [2.7, 2.2, 1.9, 1.6]}}, "log10_reverse_rate_constant_per_second": {"r²SCAN+rVV10": [1.4, 3.2, 4.4, 5.3], "rev-vdW-DF2": [1.5, 3.2, 4.4, 5.3], "optB88-vdW": [0.8, 2.7, 4.0, 4.9], "HSE06-D3(BJ)": [0.3, 2.3, 3.6, 4.6], "ωB97M-V": [-0.1, 1.9, 3.4, 4.4], "spread": [1.6, 1.3, 1.0, 0.9]}, "desorption_of_its_by_product": {"log10_prefactor_per_second_at_250_C": 14.4, "arrhenius_activation_energy_eV_at_250_C": {"r²SCAN+rVV10": 0.26, "rev-vdW-DF2": 0.22, "optB88-vdW": 0.29, "HSE06-D3(BJ)": 0.24, "ωB97M-V": 0.23}, "log10_rate_constant_per_second": {"r²SCAN+rVV10": [11.3, 11.9, 12.3, 12.6], "rev-vdW-DF2": [11.7, 12.3, 12.6, 12.8], "optB88-vdW": [10.9, 11.6, 12.0, 12.3], "HSE06-D3(BJ)": [11.6, 12.1, 12.5, 12.7], "ωB97M-V": [11.7, 12.2, 12.6, 12.8], "spread": [0.8, 0.7, 0.6, 0.5]}}, "log10_chance_that_a_colliding_molecule_reacts_before_it_leaves": {"r²SCAN+rVV10": [-16.4, -14.4, -13.0, -12.0], "rev-vdW-DF2": [-16.3, -14.3, -13.0, -11.9], "optB88-vdW": [-14.6, -12.9, -11.8, -10.9], "HSE06-D3(BJ)": [-15.7, -13.8, -12.5, -11.6], "ωB97M-V": [-17.8, -15.5, -13.9, -12.8], "spread": [3.2, 2.6, 2.1, 1.9]}, "log10_rate_per_site_per_second_if_it_were_the_only_reaction": {"r²SCAN+rVV10": [-12.1, -10.1, -8.7, -7.7], "rev-vdW-DF2": [-12.0, -10.0, -8.7, -7.7], "optB88-vdW": [-10.2, -8.6, -7.5, -6.7], "HSE06-D3(BJ)": [-11.3, -9.5, -8.2, -7.3], "ωB97M-V": [-13.4, -11.2, -9.7, -8.5], "spread": [3.2, 2.6, 2.2, 1.8]}}, {"equation": "HexSH → C₆H₁₃S* + H*, by S–H scission, opening one of the face's Si–O bonds", "note": "By r²SCAN+rVV10 at 150 °C its product mostly falls back, so its rate rests on the assumed further step, and would be higher if that is quicker.", "vibrations": "calculated and estimated", "over_its_transition_state_from_the_bound_molecule": {"log10_prefactor_per_second_at_250_C": 11.9, "log10_rate_constant_per_second": {"r²SCAN+rVV10": [-10.1, -5.9, -3.1, -1.0], "rev-vdW-DF2": [-9.1, -5.1, -2.4, -0.4], "optB88-vdW": [-10.4, -6.2, -3.3, -1.2], "HSE06-D3(BJ)": [-10.6, -6.3, -3.4, -1.3], "ωB97M-V": [-12.4, -7.7, -4.6, -2.3], "spread": [3.3, 2.6, 2.2, 1.9]}}, "log10_rate_per_site_per_second_if_it_were_the_only_reaction": {"r²SCAN+rVV10": [-26.5, -24.3, -22.8, -21.7], "rev-vdW-DF2": [-26.0, -23.9, -22.4, -21.3], "optB88-vdW": [-23.2, -21.6, -20.5, -19.7], "HSE06-D3(BJ)": [-24.6, -22.7, -21.5, -20.5], "ωB97M-V": [-26.3, -24.1, -22.6, -21.5], "spread": [3.3, 2.7, 2.3, 2.0]}}]}, "run_times": ["placing of the adsorbate's starts, by geometry alone: 5 s on 4 vCPUs (AMD EPYC).", "relaxations with a learned potential, and not DFT, 2 runs (130 atoms): 2 to 33 s each on one shared H100.", "anneals by molecular dynamics, and relaxations with a learned potential, and not DFT, 3 runs (127 to 130 atoms): 30 to 66 s each on one shared H100.", "search for poses with the learned potential PET-MAD-S 1.6.0 and D3 (130 atoms): 1,202 s on 16 vCPUs (AMD EPYC).", "r²SCAN+rVV10 relaxation, with the learned potential PET-MAD choosing the steps, 14 runs (109 to 130 atoms): 39 to 76 s each on 16 vCPUs (AMD EPYC, Intel Xeon).", "r²SCAN+rVV10 single point, with a search for lower electronic states, 17 runs (109 to 130 atoms): 48 to 128 s each on 16 vCPUs (AMD EPYC, Intel Xeon).", "r²SCAN+rVV10 relaxation of a molecule in the DFT code, with the learned potential PET-MAD choosing the steps, 2 runs (3 to 21 atoms): 14 to 31 s each on 8 vCPUs (AMD EPYC).", "r²SCAN+rVV10 single point of a molecule in the DFT code, with a search for lower electronic states, 2 runs (3 to 21 atoms): 13 to 28 s each on 8 vCPUs (AMD EPYC).", "search for the step's paths with the learned potential PET-MAD and D3(BJ), 2 runs (130 atoms): 3,191 to 5,911 s each on 16 vCPUs (AMD EPYC).", "first guesses at the step's saddles with the learned potential PET-MAD and D3(BJ), 2 runs (130 atoms): 485 to 639 s each on 16 vCPUs (AMD EPYC).", "searches for saddles and their ends with a learned potential, and not DFT, 6 runs (130 atoms): 53 to 248 s each on one shared H100.", "turning groups about their bonds, with no energies, 2 runs: 5 s each on 4 vCPUs (AMD EPYC).", "checks of the proposed structures with the learned potential PET-MAD and D3(BJ), 2 runs (130 atoms): 179 to 202 s each on 8 vCPUs (AMD EPYC).", "r²SCAN+rVV10 search for saddles and their ends in the DFT code, with the learned potential PET-MAD choosing the steps, 2 runs (130 atoms): 884 to 1,859 s each on 16 vCPUs (AMD EPYC).", "rev-vdW-DF2 single point of a molecule in the DFT code, with a search for lower electronic states, 2 runs (3 to 21 atoms): 10 to 29 s each on 8 vCPUs (AMD EPYC).", "optB88-vdW single point of a molecule in the DFT code, with a search for lower electronic states, 2 runs (3 to 21 atoms): 10 to 29 s each on 8 vCPUs (AMD EPYC).", "HSE06-D3(BJ) single point of a molecule in the DFT code, with a search for lower electronic states (21 atoms): 12 s on one H200.", "ωB97M-V single point of a molecule in the DFT code, with a search for lower electronic states (21 atoms): 13 s on one H200.", "HSE06-D3(BJ) single point of a molecule in the DFT code, with a search for lower electronic states (3 atoms): 9 s on 8 vCPUs (AMD EPYC).", "ωB97M-V single point of a molecule in the DFT code, with a search for lower electronic states (3 atoms): 34 s on 8 vCPUs (AMD EPYC).", "rev-vdW-DF2 single point, with a search for lower electronic states, 3 runs (109 to 130 atoms): 34 to 61 s each on 16 vCPUs (AMD EPYC).", "optB88-vdW single point, with a search for lower electronic states, 3 runs (109 to 130 atoms): 43 to 55 s each on 16 vCPUs (AMD EPYC).", "HSE06-D3(BJ) single point, with a search for lower electronic states, 2 runs (109 to 130 atoms): 16 to 19 s each on one H200.", "ωB97M-V single point, with a search for lower electronic states, 2 runs (109 to 130 atoms): 26 to 32 s each on one H200.", "rev-vdW-DF2 single points on 4 structures in the DFT code, with a search for lower electronic states, 2 runs (130 atoms): 170 to 203 s each on 16 vCPUs (AMD EPYC).", "optB88-vdW single points on 4 structures in the DFT code, with a search for lower electronic states, 2 runs (130 atoms): 156 to 158 s each on 16 vCPUs (AMD EPYC).", "HSE06-D3(BJ) single points on 4 structures in the DFT code, with a search for lower electronic states, 2 runs (130 atoms): 57 to 70 s each on one H200.", "ωB97M-V single points on 4 structures in the DFT code, with a search for lower electronic states, 2 runs (130 atoms): 106 to 119 s each on one H200.", "r²SCAN+rVV10 force constants by finite differences in the DFT code, 9 runs (109 to 130 atoms): 374 to 964 s each on 16 vCPUs (AMD EPYC, Intel Xeon).", "r²SCAN+rVV10 force constants by finite differences in the DFT code, 2 runs (3 to 21 atoms): 41 to 807 s each on 8 vCPUs (AMD EPYC).", "single points of a molecule or a capped cluster in HSE06-D3(BJ), ωB97M-V, r²SCAN+rVV10, in a triple-zeta basis, in the DFT code, 7 runs (3 to 30 atoms): 3 to 22 s each on 8 vCPUs (AMD EPYC).", "CCSD(T) of a molecule or a capped cluster in a triple-zeta basis, with MP2 in a quadruple-zeta one, in the DFT code, 2 runs (3 to 9 atoms): 3 to 19 s each on 8 vCPUs (AMD EPYC).", "CCSD(T) of a molecule or a capped cluster in a triple-zeta basis, with MP2 in a quadruple-zeta one, in the DFT code (21 atoms): 75 s on 16 vCPUs (Intel Xeon).", "CCSD(T) of a molecule or a capped cluster in a triple-zeta basis, with MP2 in a quadruple-zeta one, in the DFT code, 4 runs (27 to 30 atoms): 68 to 169 s each on 32 vCPUs (AMD EPYC).", "HSE06-D3(BJ) single point, with a search for lower electronic states (127 atoms): 188 s on 16 vCPUs (AMD EPYC).", "ωB97M-V single point, with a search for lower electronic states (127 atoms): 893 s on 16 vCPUs (Intel Xeon)."]}